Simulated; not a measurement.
{"formula": "La2IrTe", "space_group": "R-3m", "property": "plasma frequency and Fermi velocity", "method": {"name": "r²SCAN+rVV10", "program": "The DFT code and BoltzTraP2 26.3.1", "known_error": "In our tests on 28 metals, its plasma frequencies missed the measured ones by 13% in the median and were mostly too high, most of all in the magnets Fe and FeSn, at 1.7 and 2.6 times the measured."}, "notes": ["BoltzTraP2 interpolated the bands from 208 irreducible k-points. The sums over the Fermi surface are at 300 K, without spin–orbit coupling. The plasma frequency is Drude's, unscreened. All electrons are taken to have one mean free path λ, which isn't calculated. Correlations that make electrons heavier are left out."], "values": {"plasma_frequency_eV": 3.69, "rms_fermi_velocity_1e5_m_per_s": 5.14, "resistivity_times_mean_free_path_1e-16_ohm_m2": 19.1, "lowest_plasma_frequency_eV": 3.58, "highest_plasma_frequency_eV": 3.89, "resistivity_times_mean_free_path_along_best_axis_1e-16_ohm_m2": 16.2, "resistivity_times_mean_free_path_along_worst_axis_1e-16_ohm_m2": 21.0}, "structure": {"cell": {"a": 4.276, "c": 22.646}, "sites": [["La", "6c", 0, 0, 0.2637], ["Ir", "3a", 0, 0, 0], ["Te", "3b", 0, 0, 0.5]], "relaxed_in": "r²SCAN+rVV10", "starting_structure": "a calculated one from the Alexandria database"}, "ground_state": {"method": "r²SCAN+rVV10", "program": "dft", "energy_above_hull_meV_per_atom": 21, "magnetic_order": "none"}, "notes_on_the_results": {"notes": ["The plasma frequency is 3.58 eV in the ab plane and 3.89 along c, with a root mean square of 3.69. On their own k-mesh, these sums have 0.59 states per eV and atom at the Fermi level.", "The resistivity times λ is 21.0 × 10⁻¹⁶ Ω m² in the ab plane and 16.2 along c, with a harmonic mean of 19.1."]}, "run_times": {"this_property": ["r²SCAN+rVV10 single point with band energies, 2 runs (4 atoms, 400 k-points): 11 s (bands at 80 k-points) and 18 s (bands at 208 k-points) on 4 vCPUs (AMD EPYC).", "r²SCAN+rVV10 single point with band energies (4 atoms, 400 k-points, bands at 320 k-points): 10 s on 16 vCPUs (AMD EPYC).", "BoltzTraP2, band interpolation and Boltzmann transport, 2 runs (4 atoms, 2 bands): 3 s (80 irreducible k-points) and 3 s (208 irreducible k-points) on 4 vCPUs (AMD EPYC).", "Together these used 5.0 vCPU-minutes."]}}